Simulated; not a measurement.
{"formula": "LaRuZn", "space_group": "P2_1/c", "property": "electric field gradients and quadrupole couplings", "method": {"name": "r²SCAN", "program": "dft", "known_error": "In our tests on 74 crystals, 83 quadrupole couplings of various elements lay typically 10% from the measured ones, and within 25% four times in five, though small ones can be far off."}, "notes": ["The gradients are for atoms at rest. Vzz is the tensor's principal value of largest size. A coupling is the size of eQVzz/h, for the isotope's tabulated quadrupole moment Q (Stone, IAEA, INDC(NDS)-0833, 2021)."], "caution": "Some of these results are doubtful; see the notes after them.", "structure": {"cell": {"a": 6.148, "b": 5.804, "c": 7.652, "beta": 111.19}, "sites": [["La", "4e", 0.1938, 0.0885, 0.3677], ["Ru", "4e", 0.19, 0.6185, 0.5602], ["Zn", "4e", 0.4064, 0.5923, 0.3221]], "relaxed_in": "r²SCAN", "starting_structure": "a calculated one from the Alexandria database"}, "values": {"sites": {"La": {"Vzz_1e21_V_per_m2": -5.51, "asymmetry": 0.82, "Vzz_axis": "at 73° to its shortest bond (to Ru)", "isotope": "139La", "quadrupole_coupling_size_MHz": 27.5, "highest_NQR_line_MHz": 5.46}, "Ru": {"Vzz_1e21_V_per_m2": 9.36, "asymmetry": 0.63, "isotope": "101Ru", "quadrupole_coupling_size_MHz": 104, "highest_NQR_line_MHz": 29.3}, "Zn": {"Vzz_1e21_V_per_m2": 7.49, "asymmetry": 0.57, "isotope": "67Zn", "quadrupole_coupling_size_MHz": 22.1, "highest_NQR_line_MHz": 6.28}}}, "ground_state": {"method": "r²SCAN", "program": "dft", "energy_above_hull_meV_per_atom": 65, "magnetic_order": "none"}, "notes_on_the_results": {"notes": ["At Ru and Zn, a coarser mesh of k-points may change the gradient by up to a quarter, or by 0.04 × 10²¹ V/m² where it is small.", "Where the asymmetry is near 1, Vzz's sign and axis say little."]}, "run_times": {"this_property": ["r²SCAN single point with electric field gradients, 2 runs (12 atoms): 19 s (350 k-points) and 30 s (756 k-points) on 16 vCPUs (AMD EPYC)."]}}